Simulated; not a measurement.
{"material": "Pm-3m YPt₃(111) on I4/mcm Ta₂Si(112)", "family": "joints between two conductors", "design": {"substrate": "Ta2Si", "film": "YPt3", "fit": 1}, "method": "One abrupt interface between two stoichiometric slabs in vacuum, at 0 K, with the film strained to the substrate. Indices are on the axes of each space group's standard setting. Each crystal was relaxed beforehand in r²SCAN+rVV10 in VASP. The learned potential PET-MAD ranked its faces and endings, and with D3 chose the arrangement, and but for magnetic metals and some other magnets set the film's thinning and inner displacements and each slab's far face, which DFT holds as they are. r²SCAN+rVV10 in our DFT code (PAW, 480 eV, dipole correction) relaxed up to 6 Å on each side of the interface, and the same atoms of each slab alone, for up to three pairs of endings. The values are those of the pair with the highest work of separation less the cost of its two cuts, which is the potential's less what the bare slabs gain in DFT.", "check_against_measurements": {"summary": "The works were compared with published values for 30 pairs. The 6 pairs of solid elements, whose values rest on estimated surface energies, were 0.27 J/m² off (root mean square), but the 24 of a metal on a carbide, nitride or boride, mostly measured as liquid drops and then raised by 28% (the median by which the solid metals' calculated surface energies exceed their liquids' measured surface tensions), were 1.3 J/m² too high on average, and their differences hardly beat predicting none (1.15 against 1.26 J/m²). The work functions of 41 faces, nearly all of elements, were 0.31 eV off, and 0.11 eV too low on average. Works between other compounds, and the distance, are unchecked. About a fifth of the library was added after this comparison: most of its magnets, ordered alloys and semimetals, every crystal of over 24 atoms, and those with Pr, Nd or a noble gas.", "properties": {"work of separation": {"bar": "missed, with an error in a change of 1.18 J/m², against a bar of 0.45 and 1.44 for predicting no change", "least_change_taken_as_resolved": "1.45 J/m²"}, "contact potential": {"bar": "missed, with an error in a change of 0.41 eV, against a bar of 0.30 and 0.82 for predicting no change", "least_change_taken_as_resolved": "0.45 eV"}}}, "warnings": ["Nothing tests how far the two crystals would react in time, or whether this interface could be grown. Other faces, endings or oxygen contents can give very different values."], "substrate": {"formula": "Ta2Si", "space_group": "I4/mcm", "lattice_lengths_A": [6.152, 6.152, 5.042], "face": "(112)", "cells_in_the_ending": 1, "outer_planes_before_relaxing": "Ta, Ta₂Si₂ at 0.7 Å, Ta at 1.4 Å, Ta at 2.2 Å", "on_the_relaxed_bare_face": "each element's outermost atom lies at a depth of 0.0 Å for Ta and 0.1 Å for Si", "bare_work_function_eV": 4.12}, "film": {"formula": "YPt3", "space_group": "Pm-3m", "lattice_lengths_A": [4.088, 4.088, 4.088], "face": "(111)", "cells_in_the_ending": 1, "outer_planes_before_relaxing": "YPt₃, YPt₃ at 2.4 Å", "on_the_relaxed_bare_face": "each element's outermost atom lies at a depth of 0.0 Å for Y and 0.2 Å for Pt", "note": "The lattice lengths are the unstrained crystal's, and the bare levels the strained film's.", "bare_work_function_eV": 4.4}, "fit": "3 cells of YPt₃(111) on 2 of Ta₂Si(112), with [1-21] along [1-31], in 87.5 Å² and 132 atoms; the film is strained by +0.4% and +0.3% in the plane and −0.2% along its normal", "values": {"work_of_separation_J_per_m2": 4.13, "shortest_distance_across_A": 2.48, "contact_potential_eV": 0.28}, "standard_errors": {"contact_potential_eV": 0.15, "shortest_distance_across_A": 0.05}, "definitions": {"work_of_separation_J_per_m2": "The energy to part the interface into two relaxed slabs, with the film still strained.", "shortest_distance_across_A": "The shortest distance between an atom of the substrate and one of the film.", "contact_potential_eV": "The film's work function less the substrate's, on the bare faces that join.", "standard_errors": "Rough allowances for tied endings, a field in a slab, charge in r²SCAN's bands or a semimetal's gap on the k-mesh. They aren't statistical, and leave out the method's own error."}, "search": ["the learned potential PET-MAD, with D3's dispersion, relaxed 48 placings of 3 pairs of endings, and has a work of separation of 4.35 J/m² for this one", "Ta₂Si ends, before relaxing and in one cell of its face, in Ta, Ta₂Si₂ at 0.7 Å, Ta at 1.4 Å, Ta at 2.2 Å", "YPt₃ ends, before relaxing and in one cell of its face, in YPt₃, YPt₃ at 2.4 Å"], "other_endings": ["in the same DFT with Ta₂Si ending in Ta₂Si₂, Ta at 0.7 Å, Ta at 1.5 Å, Ta₂Si₂ at 2.2 Å, which ranks 0.13 J/m² behind: contact potential +0.25 eV and work of separation 4.17 J/m², with a bare work function of 4.15 eV for Ta₂Si and Pt–Si nearest across (its joined cell's furthest atom, of Pt, moved 1.65 Å; less sure, for a rearranged joined cell)", "in the same DFT with Ta₂Si ending in Ta, Ta at 0.8 Å, Ta₂Si₂ at 1.5 Å, Ta at 2.2 Å, which ranks 0.18 J/m² behind: contact potential +0.58 eV and work of separation 4.12 J/m², with a bare work function of 3.82 eV for Ta₂Si and Pt–Si nearest across (its joined cell's furthest atom, of Pt, moved 1.38 Å; less sure, for a rearranged joined cell)", "another pair of endings ties with the first, in this ranking or in the potential's alone, so its values could have come first"], "bonding": "shortest distance across 2.48 Å (Pt–Si, the film's atom first); contacts within 1.17 times their covalent radii and 0.7 Å of both atoms' shortest: Pt–Si 4.6 per nm² at 2.48–2.66 Å, Pt–Ta 19.4 per nm² at 2.57–3.07 Å, Y–Si 2.3 per nm² at 2.85 Å, Y–Ta 4.6 per nm² at 3.14–3.27 Å", "structure": {"cell_A": [[5.028, 8.701, 0.0], [-5.028, 8.701, 0.0], [0.0, 0.0, 38.4]], "symbols": "Ta Ta Ta Si Si Ta Ta Ta Ta Si Si Ta Ta Ta Ta Si Si Ta Ta Ta Ta Si Si Ta Ta Ta Ta Si Si Ta Ta Ta Ta Si Si Ta Ta Ta Ta Si Si Ta Ta Ta Ta Si Si Ta Ta Ta Ta Si Si Ta Ta Ta Ta Si Si Ta Ta Ta Ta Si Si Ta Ta Ta Ta Si Si Ta Y Pt Pt Pt Y Pt Pt Pt Y Pt Pt Pt Y Pt Pt Pt Y Pt Pt Pt Y Pt Pt Pt Y Pt Pt Pt Y Pt Pt Pt Y Pt Pt Pt Y Pt Pt Pt Y Pt Pt Pt Y Pt Pt Pt Y Pt Pt Pt Y Pt Pt Pt Y Pt Pt Pt", "substrate_atoms": 72, "positions_from_the_learned_potential_A": [[1.91, 6.53, 7.6], [-4.23, 9.47, 8.11], [0.79, 3.59, 8.11], [-1.76, 8.73, 7.73], [-1.76, 13.02, 7.73], [-0.57, 15.23, 8.7], [-1.9, 10.88, 9.28], [1.9, 5.1, 10.11], [1.9, 7.95, 10.1], [-0.65, 13.04, 10.13], [-0.65, 8.72, 10.12], [0.71, 2.18, 10.81], [-0.69, 15.23, 11.6], [-1.89, 9.5, 12.28], [-1.89, 12.25, 12.28], [-4.41, 8.71, 12.27], [0.62, 4.35, 12.27], [1.89, 6.53, 12.97], [0.58, 2.18, 13.73], [-0.65, 13.84, 14.44], [4.38, 7.9, 14.43], [1.86, 4.36, 14.44], [-3.16, 8.69, 14.44], [-1.85, 10.88, 15.1], [1.75, 6.53, 15.96], [-4.46, 9.46, 16.57], [0.57, 3.58, 16.57], [-1.93, 8.66, 16.62], [-1.94, 13.09, 16.62], [-0.63, 15.19, 17.46], [-1.91, 10.88, 17.92], [1.79, 5.01, 18.9], [1.74, 7.91, 18.7], [-0.73, 13.01, 19.0], [-0.73, 8.74, 19.0], [0.67, 2.17, 19.11], [-3.12, 6.53, 7.6], [0.8, 9.47, 8.11], [0.79, 12.3, 8.11], [3.27, 8.73, 7.73], [-1.76, 4.32, 7.73], [-0.57, 6.53, 8.7], [3.13, 10.88, 9.28], [1.9, 13.81, 10.11], [-3.12, 7.95, 10.1], [-0.65, 4.34, 10.13], [4.38, 8.72, 10.12], [0.71, 10.88, 10.81], [-0.69, 6.53, 11.6], [3.14, 9.5, 12.28], [-1.89, 3.55, 12.28], [0.62, 8.71, 12.27], [0.62, 13.05, 12.27], [-3.14, 6.53, 12.97], [0.58, 10.88, 13.73], [-0.65, 5.15, 14.43], [-0.65, 7.91, 14.44], [1.86, 13.07, 14.43], [1.86, 8.69, 14.43], [3.17, 10.88, 15.08], [-3.28, 6.52, 15.96], [0.57, 9.46, 16.6], [0.57, 12.29, 16.59], [3.11, 8.65, 16.56], [-1.92, 4.4, 16.56], [-0.63, 6.56, 17.47], [3.11, 10.87, 17.87], [1.74, 13.84, 18.7], [-3.24, 8.04, 18.9], [-0.76, 4.32, 18.75], [4.27, 8.72, 18.75], [0.75, 10.88, 19.12], [1.78, 5.08, 30.8], [-0.74, 9.44, 30.59], [-0.74, 6.52, 30.59], [1.8, 7.98, 30.59], [3.46, 7.98, 28.28], [0.96, 6.51, 28.29], [0.95, 9.45, 28.29], [-1.59, 13.78, 28.29], [0.1, 7.98, 25.95], [-2.41, 12.33, 25.95], [2.62, 6.52, 25.95], [0.1, 5.08, 25.95], [1.8, 5.09, 23.6], [-0.73, 9.45, 23.57], [-0.71, 6.53, 23.61], [1.77, 7.99, 23.63], [3.45, 7.96, 21.4], [0.97, 6.53, 21.05], [0.84, 9.23, 21.15], [-1.56, 13.82, 21.16], [1.78, 10.88, 30.8], [-0.74, 15.24, 30.59], [-0.74, 12.32, 30.59], [1.8, 13.78, 30.59], [-1.57, 5.08, 28.28], [0.96, 12.31, 28.29], [0.95, 15.25, 28.29], [3.43, 10.88, 28.29], [0.1, 13.78, 25.95], [2.62, 9.43, 25.95], [2.62, 12.33, 25.95], [0.1, 10.88, 25.95], [1.8, 10.88, 23.49], [-0.71, 15.22, 23.61], [-0.73, 12.3, 23.57], [1.77, 13.76, 23.63], [-1.58, 5.1, 21.4], [0.83, 12.53, 21.14], [0.96, 15.23, 21.05], [3.26, 10.89, 20.69], [-3.25, 7.98, 30.8], [-0.74, 3.64, 30.59], [4.29, 9.42, 30.59], [-3.23, 10.88, 30.59], [-1.57, 10.88, 28.28], [-4.07, 9.41, 28.29], [0.95, 3.65, 28.29], [-1.59, 7.98, 28.29], [0.1, 2.18, 25.95], [-2.41, 6.53, 25.95], [-2.41, 9.42, 25.95], [0.1, 16.68, 25.95], [-3.23, 7.96, 23.6], [-0.73, 3.62, 23.63], [4.3, 9.44, 23.63], [-3.25, 10.88, 23.58], [-1.68, 10.88, 21.19], [-4.18, 9.42, 21.25], [0.84, 3.64, 21.24], [-1.56, 7.94, 21.17]], "relaxed_positions_A": [[1.91, 6.53, 7.6], [-4.23, 9.47, 8.11], [0.79, 3.59, 8.11], [-1.76, 8.73, 7.73], [-1.76, 13.02, 7.73], [-0.57, 15.23, 8.7], [-1.9, 10.88, 9.28], [1.9, 5.1, 10.11], [1.9, 7.95, 10.1], [-0.65, 13.04, 10.13], [-0.65, 8.72, 10.12], [0.71, 2.18, 10.81], [-0.69, 15.23, 11.6], [-1.89, 9.5, 12.28], [-1.89, 12.25, 12.28], [-4.41, 8.71, 12.27], [0.62, 4.35, 12.27], [1.89, 6.53, 12.97], [0.58, 2.18, 13.73], [-0.63, 13.8, 14.46], [4.4, 7.95, 14.44], [1.88, 4.36, 14.45], [-3.14, 8.69, 14.45], [-1.85, 10.88, 15.15], [1.81, 6.52, 15.96], [-4.43, 9.44, 16.61], [0.6, 3.62, 16.61], [-1.91, 8.67, 16.66], [-1.91, 13.08, 16.66], [-0.62, 15.19, 17.49], [-1.82, 10.88, 17.97], [1.85, 5.06, 18.91], [1.81, 7.91, 18.74], [-0.68, 13.03, 19.05], [-0.68, 8.73, 19.05], [0.75, 2.18, 19.14], [-3.12, 6.53, 7.6], [0.8, 9.47, 8.11], [0.79, 12.3, 8.11], [3.27, 8.73, 7.73], [-1.76, 4.32, 7.73], [-0.57, 6.53, 8.7], [3.13, 10.88, 9.28], [1.9, 13.81, 10.11], [-3.12, 7.95, 10.1], [-0.65, 4.34, 10.13], [4.38, 8.72, 10.12], [0.71, 10.88, 10.81], [-0.69, 6.53, 11.6], [3.14, 9.5, 12.28], [-1.89, 3.55, 12.28], [0.62, 8.71, 12.27], [0.62, 13.05, 12.27], [-3.14, 6.53, 12.97], [0.58, 10.88, 13.73], [-0.63, 5.11, 14.44], [-0.63, 7.95, 14.46], [1.87, 13.06, 14.46], [1.87, 8.69, 14.46], [3.16, 10.88, 15.15], [-3.22, 6.53, 15.96], [0.6, 9.43, 16.64], [0.6, 12.32, 16.64], [3.14, 8.66, 16.62], [-1.89, 4.39, 16.62], [-0.62, 6.56, 17.49], [3.17, 10.88, 17.98], [1.81, 13.84, 18.74], [-3.18, 7.99, 18.91], [-0.68, 4.34, 18.83], [4.34, 8.71, 18.83], [0.81, 10.88, 19.25], [1.74, 5.08, 30.82], [-0.78, 9.44, 30.61], [-0.78, 6.52, 30.61], [1.76, 7.98, 30.61], [3.41, 7.98, 28.3], [0.91, 6.51, 28.31], [0.91, 9.45, 28.31], [-1.64, 13.78, 28.31], [0.06, 7.98, 25.97], [-2.45, 12.33, 25.97], [2.58, 6.53, 25.97], [0.06, 5.08, 25.97], [1.76, 5.09, 23.63], [-0.77, 9.45, 23.6], [-0.74, 6.55, 23.63], [1.73, 7.99, 23.64], [3.44, 7.95, 21.43], [0.98, 6.5, 21.09], [0.81, 9.18, 21.2], [-1.6, 13.81, 21.21], [1.74, 10.88, 30.82], [-0.78, 15.24, 30.61], [-0.78, 12.32, 30.61], [1.76, 13.78, 30.61], [-1.61, 5.08, 28.3], [0.91, 12.31, 28.31], [0.91, 15.25, 28.31], [3.39, 10.88, 28.31], [0.06, 13.78, 25.97], [2.58, 9.43, 25.97], [2.58, 12.33, 25.97], [0.06, 10.88, 25.97], [1.74, 10.88, 23.53], [-0.74, 15.21, 23.63], [-0.77, 12.31, 23.6], [1.73, 13.77, 23.64], [-1.59, 5.11, 21.43], [0.81, 12.57, 21.2], [0.98, 15.26, 21.09], [3.24, 10.88, 20.88], [-3.29, 7.98, 30.82], [-0.78, 3.64, 30.61], [4.24, 9.42, 30.61], [-3.27, 10.88, 30.61], [-1.61, 10.88, 28.3], [-4.12, 9.41, 28.31], [0.91, 3.65, 28.31], [-1.64, 7.98, 28.31], [0.06, 2.18, 25.97], [-2.45, 6.53, 25.97], [-2.45, 9.43, 25.97], [0.06, 16.68, 25.97], [-3.27, 7.97, 23.63], [-0.76, 3.6, 23.63], [4.26, 9.45, 23.63], [-3.29, 10.88, 23.59], [-1.66, 10.88, 21.24], [-4.21, 9.43, 21.26], [0.82, 3.63, 21.26], [-1.6, 7.94, 21.21]], "largest_force_eV_per_A": 0.058}, "run_times": ["structure search with the learned potential PET-MAD and D3 (132 atoms): 264 s on 16 vCPUs (AMD EPYC).", "r²SCAN+rVV10 relaxation of a slab in our DFT code, 7 runs (60 to 132 atoms): 52 to 359 s each on 16 vCPUs (AMD EPYC, Intel Xeon).", "r²SCAN+rVV10 single point of a slab in our DFT code, 7 runs (60 to 132 atoms): 43 to 490 s each on 16 vCPUs (AMD EPYC)."]}